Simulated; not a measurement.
{"material": "amorphous In₆₁Sn₃₄Si₅ oxide", "family": "amorphous oxide semiconductors", "design": {"base": "In", "second": "Sn", "second_percent": 34, "third": "Si", "third_percent": 5, "fourth": null, "fourth_percent": 0}, "nominal_atomic_percent": {"In": 22.63, "O": 62.89, "Si": 1.86, "Sn": 12.62}, "method": "One cell of this glass, which learned potentials quenched from the melt and DFT then relaxed. One cell's values scatter about the glass's. Springs kept the hot anions from pairing. So fast a quench leaves more disorder than a real glass has, and the composition may really crystallise or unmix. VASP then calculated the cells in r²SCAN+rVV10 at one k-point, without spin. A cell counts as relaxed if no force is over 0.15 eV/Å. A learned potential proposes how the ions follow a strain or a field, and directions in which it slides are pinned. That can leave one cell's modulus a fifth too high. The moduli are Voigt's averages, an upper bound. Neighbours are counted within 1.32 times the cation's usual distance to its three nearest anions, and their means are over the cations. The mean bond length averages each kind of bond's median. The formation energy is from the elements' crystals and molecules, whose runs had their own cutoff and k-meshes, with no correction. The electrons' responses are plain r²SCAN's. ε∞ is from our DFT code, by perturbation theory on a 3×3×3 mesh, with the cells as VASP had relaxed them. The ions' part of κ is VASP's, with Born charges from a finite field at one k-point. The spectrum is VASP's, of independent electrons on a 3×3×3 mesh, with the empty bands raised by HSE06's shift. Tauc's line is fitted where α is 30,000 to 200,000 per cm, and no gap is given where it ends well below the cells' lowest transitions. The index is at 633 nm, from our DFT code's ε∞, with that spectrum's dispersion.", "check_against_measurements": {"summary": "Against measurements on dense films and bulk glasses of oxides and oxynitrides, this method's mean error, and its root-mean-square error in a change, were: density 1% low and 5% (45 cases); Young's modulus 18% low and 21% (29 cases); index 1% high and 3% (34 cases); dielectric constant κ 3% low and 37% (76 cases); Tauc gap 13% low and 23% (31 cases, and 1 with no value). Over amorphous materials of all sorts, they were 1% high and 2% for 50 bond lengths, and 1% high and 13% for 53 coordination numbers. No formation energy or thermal conductivity was compared. Those cases had ε∞ from VASP's finite field at one k-point, so the index and κ with our DFT code's ε∞ haven't been compared with measurements.", "properties": {"density": {"bar": "met", "least_change_taken_as_resolved": "12%"}, "Young's modulus": {"bar": "missed, with an error in a change of 21% (23% among films), against a bar of 11% and 64% for predicting no change", "least_change_taken_as_resolved": "26%"}, "refractive index": {"bar": "missed, with an error in a change of 4.1% among films, against a bar of 3.5% and 19% for predicting no change", "least_change_taken_as_resolved": "7%"}, "dielectric constant κ": {"bar": "missed, with an error in a change of 37% (45% among films), against a bar of 15% and 90% for predicting no change", "least_change_taken_as_resolved": "57%"}, "mean bond length": {"bar": "missed, with an error in a change of 2.7% among films, against a bar of 2% and 22% for predicting no change", "least_change_taken_as_resolved": "4%"}, "mean coordination number": {"bar": "missed, with an error in a change of 13% (15% among films), against a bar of 10% and 69% for predicting no change", "least_change_taken_as_resolved": "17%"}}}, "atoms_in_the_cell": {"In": 24, "O": 64, "Si": 1, "Sn": 13}, "density_g_per_cm3": 6.793, "youngs_modulus_gpa": 120.085, "mean_coordination": 5.816, "mean_bond_length_angstrom": 2.131, "formation_energy_ev_per_atom": -1.819, "static_dielectric_constant": 15.781, "refractive_index": 2.169, "bulk_modulus_gpa": 126.811, "shear_modulus_gpa": 44.735, "electronic_dielectric_constant": 4.433, "hse06_gap_between_levels_at_gamma_ev": 2.164, "failures": [], "structure_from_the_learned_potential": {"cubic_cell_side_angstrom": 10.953, "positions_angstrom": {"In": [[5.641, 9.861, 2.524], [3.895, 0.569, 8.176], [3.313, 4.746, 9.937], [1.378, 5.119, 4.57], [3.284, 7.698, 7.815], [3.438, 4.136, 6.808], [3.737, 9.227, 10.876], [6.211, 9.114, 7.856], [7.366, 2.274, 3.378], [0.589, 2.237, 4.661], [6.446, 0.91, 0.34], [3.238, 1.466, 0.709], [3.857, 2.936, 3.411], [0.946, 4.066, 1.498], [0.711, 2.651, 9.204], [0.991, 10.467, 9.243], [1.687, 10.449, 2.547], [3.347, 6.37, 1.987], [9.196, 7.996, 8.636], [6.117, 5.885, 7.246], [6.084, 1.17, 5.951], [8.071, 8.021, 4.373], [0.46, 9.005, 5.834], [0.861, 7.253, 10.778]], "O": [[4.682, 10.841, 0.797], [8.247, 3.869, 4.705], [5.045, 8.304, 9.451], [9.906, 6.765, 3.893], [10.529, 0.962, 9.714], [4.832, 2.417, 7.335], [7.439, 6.381, 2.972], [10.518, 7.489, 7.059], [5.085, 4.8, 5.66], [7.759, 2.569, 10.463], [4.997, 7.814, 6.643], [5.489, 2.095, 4.291], [8.501, 9.217, 2.636], [9.309, 1.721, 2.512], [4.762, 5.851, 0.316], [2.487, 8.067, 1.031], [7.303, 5.354, 10.705], [7.644, 3.791, 1.991], [2.13, 5.946, 6.297], [8.06, 0.756, 4.897], [10.614, 7.811, 1.484], [8.195, 8.004, 10.639], [10.62, 4.741, 6.218], [1.37, 6.518, 3.04], [2.026, 1.243, 8.404], [10.18, 1.977, 6.29], [10.524, 10.658, 1.576], [10.907, 10.369, 7.322], [2.049, 10.708, 0.368], [7.189, 6.562, 5.562], [0.308, 0.312, 4.186], [5.051, 2.452, 1.404], [5.749, 0.764, 9.275], [1.918, 5.55, 0.37], [2.327, 1.602, 2.644], [0.613, 8.876, 3.689], [4.275, 7.066, 3.828], [8.158, 9.74, 7.767], [3.642, 9.941, 3.442], [7.164, 7.208, 8.495], [7.33, 4.222, 7.73], [2.945, 9.652, 8.874], [1.804, 4.224, 8.342], [7.709, 1.692, 7.283], [5.027, 10.499, 6.676], [10.507, 3.121, 0.187], [10.236, 6.119, 9.486], [2.586, 4.432, 2.778], [10.631, 8.937, 10.022], [1.748, 6.985, 8.903], [9.919, 5.269, 1.296], [4.228, 5.617, 8.221], [9.794, 3.666, 8.636], [6.165, 9.131, 4.408], [9.369, 9.562, 5.195], [5.139, 4.692, 2.729], [10.883, 3.923, 3.481], [2.528, 8.825, 6.092], [2.241, 3.029, 10.814], [2.384, 3.193, 5.2], [5.189, 3.568, 9.967], [5.529, 8.286, 1.157], [6.95, 0.494, 2.334], [8.292, 10.821, 0.03]], "Si": [[0.119, 7.504, 3.001]], "Sn": [[9.002, 3.6, 6.679], [0.561, 5.812, 7.701], [9.385, 10.843, 3.458], [4.215, 8.78, 4.988], [9.157, 0.195, 6.685], [9.584, 1.344, 0.482], [6.475, 2.639, 8.733], [5.871, 5.848, 4.162], [6.35, 7.213, 10.607], [5.965, 4.2, 0.876], [9.319, 9.203, 0.74], [9.173, 4.587, 10.418], [8.978, 4.999, 3.074]]}}, "structure_relaxed_by_dft": {"cubic_cell_side_angstrom": 10.936, "positions_angstrom": {"In": [[5.641, 9.838, 2.513], [3.886, 0.562, 8.161], [3.305, 4.745, 9.923], [1.368, 5.126, 4.579], [3.258, 7.668, 7.784], [3.433, 4.129, 6.805], [3.718, 9.212, 10.85], [6.198, 9.095, 7.841], [7.348, 2.27, 3.37], [0.595, 2.226, 4.629], [6.434, 0.908, 0.333], [3.237, 1.466, 0.711], [3.85, 2.942, 3.423], [0.964, 4.048, 1.503], [0.711, 2.643, 9.188], [0.983, 10.446, 9.229], [1.683, 10.423, 2.53], [3.347, 6.389, 1.988], [9.176, 7.989, 8.626], [6.11, 5.874, 7.233], [6.082, 1.149, 5.936], [8.06, 8.011, 4.366], [0.459, 8.994, 5.821], [0.847, 7.235, 10.77]], "O": [[4.673, 10.817, 0.79], [8.231, 3.86, 4.693], [5.044, 8.296, 9.442], [9.894, 6.752, 3.897], [10.493, 0.959, 9.687], [4.826, 2.407, 7.319], [7.433, 6.37, 2.956], [10.507, 7.483, 7.057], [5.072, 4.786, 5.651], [7.77, 2.576, 10.435], [4.99, 7.795, 6.632], [5.472, 2.07, 4.279], [8.477, 9.204, 2.632], [9.303, 1.727, 2.512], [4.75, 5.834, 0.326], [2.463, 8.079, 1.044], [7.29, 5.351, 10.697], [7.649, 3.771, 1.968], [2.128, 5.958, 6.305], [8.045, 0.753, 4.893], [10.581, 7.795, 1.484], [8.162, 8.001, 10.631], [10.598, 4.752, 6.198], [1.373, 6.51, 3.036], [2.022, 1.24, 8.393], [10.174, 1.976, 6.271], [10.509, 10.644, 1.567], [10.893, 10.353, 7.315], [2.036, 10.703, 0.355], [7.192, 6.551, 5.556], [0.311, 0.297, 4.188], [5.049, 2.44, 1.396], [5.742, 0.753, 9.253], [1.915, 5.544, 0.378], [2.299, 1.617, 2.637], [0.612, 8.867, 3.678], [4.278, 7.065, 3.831], [8.141, 9.734, 7.762], [3.633, 9.936, 3.432], [7.16, 7.191, 8.48], [7.326, 4.217, 7.711], [2.937, 9.626, 8.846], [1.796, 4.215, 8.326], [7.705, 1.686, 7.279], [5.003, 10.471, 6.652], [10.509, 3.112, 0.19], [10.208, 6.112, 9.477], [2.602, 4.447, 2.785], [10.606, 8.923, 10.01], [1.746, 6.96, 8.907], [9.905, 5.265, 1.285], [4.226, 5.607, 8.218], [9.792, 3.678, 8.611], [6.162, 9.138, 4.413], [9.353, 9.543, 5.192], [5.165, 4.658, 2.738], [10.87, 3.921, 3.473], [2.521, 8.819, 6.075], [2.251, 3.027, 10.793], [2.376, 3.188, 5.201], [5.192, 3.564, 9.949], [5.501, 8.246, 1.174], [6.946, 0.493, 2.323], [8.273, 10.804, 0.02]], "Si": [[0.117, 7.492, 2.997]], "Sn": [[8.993, 3.592, 6.66], [0.544, 5.799, 7.703], [9.369, 10.829, 3.453], [4.214, 8.788, 4.987], [9.149, 0.197, 6.682], [9.561, 1.347, 0.478], [6.468, 2.633, 8.709], [5.869, 5.838, 4.158], [6.333, 7.195, 10.594], [5.961, 4.19, 0.877], [9.298, 9.191, 0.741], [9.155, 4.573, 10.404], [8.97, 4.986, 3.06]]}}, "run_times": ["r²SCAN response to a field in our DFT code, 4 runs (97 to 102 atoms): 29 to 35 s each on one H100."]}